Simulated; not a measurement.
{"fragment": "SiF(CH3)2", "formula": "SiC2H6F", "face": "W(110)", "about": "Part of a network of reactions for the thermal atomic layer deposition of W on itself. The slab was cut from the crystal at rev-vdW-DF2's lattice (a = 3.172 Å), and is 6.7 Å thick, with its lowest 50% of atoms held. In rev-vdW-DF2's tests of this slab with Cl, CO and an adatom, a finer k-mesh than the energies' moved an energy of adsorption by up to 0.04 eV (2.1%), a wider cell (where the site was the same) by 0.010 eV (0.5%), and more held layers by 0.02 eV (0.8%), where the percentages are of those energies' mean size.", "method": "Plane-wave PAW DFT. rev-vdW-DF2 made the structures and vibrations, from starts that learned potentials proposed, and r²SCAN+rVV10, optB88-vdW and RPBE are single points on those structures. optB88-vdW is close kin to rev-vdW-DF2, so their agreement shows little, and RPBE has no dispersion, so it binds large fragments too weakly. A star marks what is adsorbed. Each fragment is alone in its cell on a clean face, where a film that grows is crowded and rough. Energies are electronic, with no zero-point energy unless they say so. The slab is W64, with its lowest 32 atoms held, in a cell of 1.14 nm² by 25 Å, with a dipole correction. Its k-mesh is 3×3 for structures and 3×3 for energies, which are extrapolated from a Gaussian smearing of 0.2 eV. Each energy had a search for lower electronic states. rev-vdW-DF2's also tested for a magnet, and the other methods have spin only where it found one. Free molecules and solids were relaxed in rev-vdW-DF2 too, in cells and meshes of their own, and each method has one cutoff for them and the slab. Atoms count as bonded within 1.22 times the sum of their covalent radii plus 0.1 Å, and hollows of different stacking aren't told apart. Wavenumbers are with the slab held still, so by the reduced mass the stretch of a bond to one of its atoms is too low, by up to about half where that atom is much the lighter.", "search": "The learned potential PET-MAD relaxed 112 starts, which were made by docking it at random sites. It then tried 64 changes to the lowest. Another learned potential relaxed 144 more starts. DFT relaxed 5 of the proposed structures.", "known_errors": ["Against 9 binding energies of H, O and small molecules on Ru, Rh and Ir, derived from measurements, the mean absolute error was 0.33 eV (29% of the mean size) in rev-vdW-DF2, 0.49 (43%) in r²SCAN+rVV10, 0.33 (29%) in optB88-vdW and 0.29 (25%) in RPBE. In rev-vdW-DF2, all of them were too strong. RPBE's error is mostly that of NH₃ and two alkanes, which it binds too weakly or not at all. In rev-vdW-DF2, 7 differences between them of over 0.2 eV (0.61 on average) were 25% off, and 100% had the right sign. So rev-vdW-DF2 missed our pass mark (0.2 eV and 25%, with differences under 50% off and 85% right in sign). Trends between faces are barely tested. No measured case had a halogen, a precursor or a large ligand, or was on Mo or a compound.", "A random 75 early fragments were searched again, about three times as hard and from another seed. In rev-vdW-DF2 that found a state over 0.1 eV lower (3% of a mean formation energy) in 6 of them, by at most 0.8 eV. The larger ones among them had had about 50 to 65 starts on PET-MAD, where later ones have 112."], "formation_energy_eV": {"reaction": "2 CH4(g) + SiH4(g) + HF(g) → SiF(CH3)2* + 3.5 H2(g)", "rev-vdW-DF2": -2.07, "r²SCAN+rVV10": -2.37, "optB88-vdW": -2.06, "RPBE": -0.86, "range": "1.51 eV, 82% of their mean size (0.31 eV without RPBE)", "signs": "agree"}, "in_rev-vdW-DF2": {"bonded": "Si to 3 W; F to 1 W", "bonds_to_the_slab_Å": {"Si5–W(s)": [2.56, 2.82, 2.93], "F10–W(s)": [2.33]}, "own_bonds_Å": {"C1–Si5": 1.88, "Si5–C6": 1.91, "Si5–F10": 1.73}, "bader_charge_e": -0.36, "bader_charges_e": {"C1": -0.69, "Si5": 1.83, "C6": -0.76, "F10": -0.86}, "work_function_eV": {"clean": 5.02, "with_it": 4.47}, "d_band_centre_of_the_bonded_atoms_when_clean_eV": 0.0, "largest_move_of_a_slab_atom_Å": 0.1, "wavenumbers_cm-1": "68 88 104 120 164 182 192 235 240 263 332 569 625 668 701 721 769 812 1218 1280 1294 1390 1403 1405 2600 2933 2944 3016 3018 3037", "poses_and_their_eV_above_it_on_the_structures_mesh": [["Si to 3 W; F to 1 W", 0.0], ["Si to 3 W; F to 1 W", 0.09], ["Si to 3 W; F to 1 W", 0.15]], "structure_Å": "C1 0.00 0.00 3.69; H2 0.42 -0.41 4.62; H3 -1.01 -0.40 3.54; H4 -0.07 1.09 3.78; Si5 1.11 -0.47 2.24; C6 2.87 -0.01 2.81; H7 2.81 0.89 3.43; H8 3.25 -0.86 3.40; H9 3.72 0.20 2.09; F10 1.13 -2.19 2.38; W(s) 0.97 -2.42 0.06; W(s) 0.05 0.21 0.01; W(s) 2.80 0.20 0.10"}, "run_times": ["a search for a fragment's poses with the learned potential PET-MAD (74 atoms): 351 s on 16 vCPUs (Intel Xeon).", "relaxations with a learned potential, and not DFT (74 atoms): 23 s on one shared H100.", "rev-vdW-DF2 relaxation of a slab, 6 runs (64 to 74 atoms): 78 to 750 s each on 16 vCPUs (AMD EPYC, Intel Xeon).", "rev-vdW-DF2 single point on a slab, with a search for lower electronic states, 3 runs (64 to 74 atoms): 122 to 1,097 s each on 16 vCPUs (AMD EPYC, Intel Xeon).", "r²SCAN+rVV10 single point on a slab, with a search for lower electronic states, 2 runs (64 to 74 atoms): 151 to 602 s each on 16 vCPUs (AMD EPYC, Intel Xeon).", "optB88-vdW single point on a slab, with a search for lower electronic states, 2 runs (64 to 74 atoms): 45 to 265 s each on 16 vCPUs (AMD EPYC, Intel Xeon).", "RPBE single point on a slab, with a search for lower electronic states, 2 runs (64 to 74 atoms): 29 to 248 s each on 16 vCPUs (AMD EPYC, Intel Xeon).", "rev-vdW-DF2 force constants of an adsorbate by finite differences in the DFT code, 2 runs (74 atoms): 902 to 1,363 s each on 16 vCPUs (AMD EPYC, Intel Xeon)."]}